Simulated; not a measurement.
{"formula": "Rb3V(PO4)2", "space_group": "P-3m1", "property": "effective masses", "method": {"name": "r²SCAN+U without spin–orbit coupling or phonons, as the bare bands' conductivity masses, averaged over each edge's carriers at 300 K", "program": "The DFT code and BoltzTraP2 26.3.1"}, "notes": ["A carrier's mass is the harmonic mean over directions.", "The distance to the next band is the least at one k-point, among the states within 0.1 eV of the edge.", "The masses are averaged over magnetic domains.", "The moments are held in their order, which a real crystal may have lost at 300 K. Another order, even of nearly the same energy, can halve or double a heavy mass.", "Values are capped at 50 mₑ. A heavier mass is only rough, and the interpolation's noise can make it far too light.", "These masses can depend strongly on the U, and with the same U two codes differed by a quarter in one of our tests. Real carriers in such a crystal may hop as small polarons, which are left out.", "The remaining notes are on the crystal's structure and ground state.", "In our tests on oxides, the gap in r²SCAN with a U missed measured ones by 0.5 eV on average, and was about as often too wide as too narrow.", "r²SCAN+U can choose the wrong magnetic order, or give one to a crystal that really has none."], "caution": "Some of these results are doubtful; see the notes after them.", "structure": {"cell": {"a": 5.432, "c": 8.023}, "sites": [["Rb", "1a", 0, 0, 0], ["Rb", "2d", "1/3", "2/3", 0.2381], ["V", "1b", 0, 0, 0.5], ["P", "2d", "1/3", "2/3", 0.705], ["O", "2d", "1/3", "2/3", 0.8947], ["O", "6i", 0.1775, 0.8225, 0.6434]], "relaxed_in": "r²SCAN+U (U = 1 eV on V)", "starting_structure": "a calculated one from the Alexandria database"}, "values": {"electron_mass_mₑ": 5.1, "electron_masses_by_direction_mₑ": {"in the ab plane": 3.4, "along c": "over 50"}, "electron_density_of_states_mass_mₑ": 6.1, "effective_density_of_conduction_states_at_300_K_per_cm3": 3.8e+20, "distance_to_the_next_conduction_band_of_its_spin_eV": 1.19, "hole_mass_mₑ": 4.6, "hole_masses_by_direction_mₑ": {"in the ab plane": 3.1, "along c": "over 50"}, "hole_density_of_states_mass_mₑ": 7.1, "effective_density_of_valence_states_at_300_K_per_cm3": 4.8e+20, "distance_to_the_next_valence_band_of_its_spin_eV": 0.13}, "ground_state": {"method": "r²SCAN+U", "program": "dft", "energy_above_hull_meV_per_atom": 0, "magnetic_order": "antiferromagnetic"}, "notes_on_the_results": {"notes": ["Electrons: 3.41 mₑ in the ab plane and 4700 along c, with a harmonic mean of 5.11. Their density-of-states mass, with all bands and valleys, is 6.11 mₑ. At the edge's own wavevector, the next band of its spin lies 1.27 eV higher. Among the states within 0.1 eV of the edge, that vertical distance falls to about 1.19 eV.", "Holes: 3.09 mₑ in the ab plane and 15000 along c, with a harmonic mean of 4.64. Their density-of-states mass, with all bands and valleys, is 7.14 mₑ. At the edge's own wavevector, the next band of its spin lies 0.24 eV lower. Among the states within 0.1 eV of the edge, that vertical distance falls to about 0.13 eV.", "The gap of these bands, 1.44 eV, is well under HSE06's, 3.08, but HSE06 can overstate the gaps of such compounds, so either may be the nearer.", "The magnetic cell is twice as large as the crystal's primitive cell. That folds the bands, so the next band can be the same one, brought from another wavevector."], "on_the_method": {"known_error": "We have no test on magnets or on bands as narrow as its electrons' and holes', whose masses depend strongly on the functional and the U, and whose real carriers often hop as small polarons."}}, "run_times": {"this_property": ["r²SCAN+U single point with band energies, 6 runs (28 atoms, 144 k-points, spin-polarised): from 47 s (bands at 40 k-points) to 4.9 min (bands at 285 k-points) on 16 vCPUs (Intel Xeon), summing to 14 min.", "BoltzTraP2, band interpolation and Boltzmann transport (28 atoms, 6 bands, 545 irreducible k-points): 6 s on 4 vCPUs (Intel Xeon).", "Together these used 3.7 vCPU-hours."]}}